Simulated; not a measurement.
{"formula": "Pt3ZnB", "space_group": "C2/m", "property": "plasma frequency and Fermi velocity", "method": {"name": "r²SCAN", "program": "The DFT code and BoltzTraP2 26.3.1", "known_error": "In our tests on 28 metals, its plasma frequencies missed the measured ones by 13% in the median and were mostly too high, most of all in the magnets Fe and FeSn, at 1.7 and 2.6 times the measured."}, "notes": ["BoltzTraP2 interpolated the bands from 1086 irreducible k-points. The sums over the Fermi surface are at 300 K, without spin–orbit coupling. The plasma frequency is Drude's, unscreened. All electrons are taken to have one mean free path λ, which isn't calculated. Correlations that make electrons heavier are left out."], "structure": {"cell": {"a": 6.362, "b": 12.058, "c": 3.859, "beta": 107.19}, "sites": [["Pt", "4g", 0, 0.1344, 0], ["Pt", "8j", 0.1668, 0.3528, 0.3359], ["Zn", "4i", 0.3305, 0, 0.1686], ["B", "4h", 0, 0.2123, 0.5]], "relaxed_in": "r²SCAN", "starting_structure": "a calculated one from the Alexandria database"}, "values": {"plasma_frequency_eV": 5.69, "rms_fermi_velocity_1e5_m_per_s": 7.77, "resistivity_times_mean_free_path_1e-16_ohm_m2": 12.4, "lowest_plasma_frequency_eV": 4.6, "highest_plasma_frequency_eV": 6.4, "resistivity_times_mean_free_path_along_best_axis_1e-16_ohm_m2": 10.0, "resistivity_times_mean_free_path_along_worst_axis_1e-16_ohm_m2": 17.7}, "ground_state": {"method": "r²SCAN", "program": "dft", "energy_above_hull_meV_per_atom": 36, "magnetic_order": "none"}, "notes_on_the_results": {"notes": ["The plasma frequency is 6.40 eV along b, 5.92 at 21° from the normal to the ab plane and 4.60 at 5° from [10−1], with a root mean square of 5.69. On their own k-mesh, these sums have 0.29 states per eV and atom at the Fermi level.", "The resistivity times λ is 10.0 × 10⁻¹⁶ Ω m² along b, 11.7 at 19° from the normal to the ab plane and 17.7 at 19° from a, with a harmonic mean of 12.4.", "The remaining notes are on the crystal's structure and ground state.", "The crystal lies 36 meV per atom above another structure of this formula, one from OQMD in space group R-3m."]}, "run_times": {"this_property": ["r²SCAN single point with band energies, 5 runs (10 atoms, 360 k-points): from 15 s (bands at 438 k-points) to 42 s (bands at 1,086 k-points) on 16 vCPUs (Intel Xeon), summing to 2.1 min.", "BoltzTraP2, band interpolation and Boltzmann transport, 3 runs (10 atoms, 6 bands): from 12 s (154 irreducible k-points) to 16 s (1,086 irreducible k-points) on 4 vCPUs (Intel Xeon), summing to 40 s.", "Together these used 36 vCPU-minutes."]}}